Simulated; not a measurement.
{"formula": "BiB2O4F", "space_group": "P3_2", "property": "point defect", "of": {"defect": "Bi vacancy"}, "method": {"name": "DD-RSH-CAM supercell at one k-point, with the atoms held where r²SCAN left them after a search in PBEsol, and corrected for its size", "program": "VASP 6.6.1, with our DFT code for the band gap and the permittivities, and pydefect 0.10.1 for the correction", "known_error": "This sort of defect wasn't checked systematically, but donors' levels deeper than 0.1 eV were 0.4 eV from measured ones on average, and anion vacancies' 0.2 eV."}, "notes": ["Charges from +3 to −3 were calculated, in a supercell of 72 atoms whose images lie 9.3 Å apart. There, at one mean-value k-point, away from Γ, VASP relaxed 62 defect structures with PBEsol, and then, with r²SCAN, the best at each charge that the defect held. A relaxation stops, often at its first step in the second functional, once it is predicted to gain under 4 meV more in the first or 8 meV in the second, and that gain is counted. One that runs out of steps may have up to 50 meV left. The size correction (after Kumagai and Oba) uses a static permittivity of 12.3 to 14.9 by axis.", "At a charge of −1 or above, the vacancy's holes can bond the anions around it in many ways. So further starting structures brought those anions together, or moved one towards the empty site. The most promising new structures, if any, were also relaxed in r²SCAN, and count where it finds them clearly lower. A still lower one isn't ruled out.", "Each charge's spin was chosen at a k-point that splits degenerate levels, and in PBEsol unless another came close there, so a higher one may be the true one. Only the nearest neighbours are listed, so longer bonds may be left out.", "The remaining notes are on the crystal's structure and ground state.", "With spin–orbit coupling a gap in r²SCAN is usually too narrow, so it needn't be nearer the real one than the gap without."], "caution": "Some of these results are doubtful; see the notes after them.", "structure": {"cell": {"a": 6.722, "c": 6.47}, "sites": [["Bi", "3a", 0.0393, 0.4331, 0], ["B", "3a", 0.017, 0.3965, 0.4506], ["B", "3a", 0.0237, 0.9035, 0.0018], ["O", "3a", 0.0375, 0.0946, 0.886], ["O", "3a", 0.149, 0.5914, 0.3149], ["O", "3a", 0.1529, 0.3528, 0.6007], ["O", "3a", 0.3108, 0.1089, 0.6404], ["F", "3a", 0.5763, 0.1445, 0.9025]], "relaxed_in": "r²SCAN", "starting_structure": "a measured one from the Crystallography Open Database"}, "values": {"host_band_gap_eV": 7.4, "stable_charges": [2, 1, 0, -1, -3], "transition_levels": [{"charges": "+2/+1", "above_valence_band_eV": 1.72, "below_conduction_band_eV": 5.67}, {"charges": "+1/0", "above_valence_band_eV": 2.8, "below_conduction_band_eV": 4.6}, {"charges": "0/-1", "above_valence_band_eV": 2.98, "below_conduction_band_eV": 4.41}, {"charges": "-1/-3", "above_valence_band_eV": 3.04, "below_conduction_band_eV": 4.36}]}, "ground_state": {"method": "r²SCAN", "program": "our DFT code", "energy_above_hull_meV_per_atom": 0, "magnetic_order": "none"}, "notes_on_the_results": {"notes": ["VASP then ran DD-RSH-CAM on eight of the defect's structures and on the perfect cell, with the atoms held. Those are the states that were stable in r²SCAN or might become so, and the hybrid hasn't tested any other charge. The valence-band top is the perfect cell's highest level, moved by r²SCAN's step from its k-point to the true top, and the gap of 7.4 eV is DD-RSH-CAM's by our DFT code. These values leave out spin–orbit coupling, which narrows the ground state's gap by 0.91 eV. DD-RSH-CAM's share of exact exchange falls from 100% at short range to 28% at long range, which is the inverse of the crystal's electronic permittivity, and is half way between at 0.3 Å.", "A hybrid can put a charge's structures and spins in another order than r²SCAN does, and tends to favour bonds between anions. So any other one that r²SCAN had relaxed was to be repeated too, if by r²SCAN's differences of energy it would come within 0.2 eV of being stable in DD-RSH-CAM, or within 0.8 eV where it has more such bonds than r²SCAN's choice. That added two runs, at a charge of +2 and +1. For the charge of +2, a state with one fewer such bond lies 0.24 eV below the first one that DD-RSH-CAM ran, and takes its place. r²SCAN had put it 0.13 eV above its own choice. For the charge of +1, a state with one fewer such bond and two unpaired electrons lies 0.39 eV below the first one that DD-RSH-CAM ran, and takes its place. r²SCAN had put it about as low as its own choice.", "As the Fermi level rises through the gap, the defect's charge goes from +2 to +1, then 0, then −1, then −3. (+2/+1) lies 1.72 eV above the valence-band top and 5.67 eV below the conduction-band bottom. (+1/0) lies 2.80 eV above the valence-band top and 4.60 eV below the conduction-band bottom. (0/−1) lies 2.98 eV above the valence-band top and 4.41 eV below the conduction-band bottom. (−1/−3) lies 3.04 eV above the valence-band top and 4.36 eV below the conduction-band bottom. It takes more than one electron at once (negative U), and there the charge −2 lies 0.39 eV higher.", "Counting from the valence-band top, the study from r²SCAN's energies, in HSE06's gap of 6.0 eV, has (+2/+1) at 1.02 eV; (+1/0) at 1.61 eV; (0/−2) unsettled at 1.71 eV; (−2/−3) at 2.31 eV. That puts (+2/+1) 4.93 eV, (+1/0) 4.34 eV and (−2/−3) 3.64 eV below HSE06's conduction-band bottom. That study's energy at a charge of −2 isn't plain r²SCAN's, whose self-interaction tends to spread a carrier. The trapped hole's energy is taken from its orbital, as calculated in the same structure without that carrier.", "At a charge of −3, its 5 nearest O (at first 2.19 to 2.47 Å away) move by up to 0.3 Å outwards and 0.1 Å inwards. At a charge of −1, its 5 nearest O (at first 2.19 to 2.47 Å away) move by up to 0.2 Å outwards and 0.3 Å inwards, and two O have formed a bond of 1.47 Å. At a charge of 0, with one unpaired electron and 67% of the atoms' spin on one O, one O atom nearby moves 1.2 Å towards the site, and then has 1 O at 1.33 Å. At a charge of +1, with two unpaired electrons and 97% of the atoms' spin on two O, one O atom nearby moves 1.0 Å towards the site, and then has 1 O at 1.22 Å, while one other O atom moves 0.9 Å towards the site. At a charge of +2, with one unpaired electron and 94% of the atoms' spin on three O, one O atom nearby moves 2.5 Å, into the empty site, and then has 1 O at 1.19 Å, while one other O atom moves 1.7 Å towards the site.", "At a charge of +1, DD-RSH-CAM leaves a force of 3.2 eV/Å, net of any in the perfect cell, on an atom, so that state might gain up to some tenths of an eV by relaxing. With self-interaction taken out, the study in r²SCAN traps a hole 2.31 eV from the valence-band top, at a charge of −2. Methods can differ by half an eV or more on such a carrier, even on one structure.", "The charge 0 is stable by only 0.09 eV, which is within this method's error, so it may not be stable at all. In the study in r²SCAN, the last hole at a charge of +2 is bound hardly more deeply, if at all, than one that traps itself in the perfect crystal, which gains 0.90 eV with its self-interaction avoided. So it may belong or pass to the host, and that charge may not be stable. In our tests on nine oxides of Zn, Cd or main-group metals, DD-RSH-CAM's gap was always wider than the measured one, by 0.7 eV on average. So this gap may be too wide, and levels may lie nearer one edge or both than is given.", "The remaining notes are on the crystal's structure and ground state.", "Without spin–orbit coupling, a wide gap in r²SCAN of an oxide of Bi is typically within about 10% of the measured edge of absorption."]}, "run_times": {"this_property": ["Our DFT code, r²SCAN DFPT permittivity and Born charges with their ground state (24 atoms, 4×4×4 k-mesh, further k-points of its own for the field's response): 11 s on 16 vCPUs (AMD EPYC).", "Our DFT code, RPA@r²SCAN dielectric matrix at one q-point with its ground state (24 atoms, 3 k-points, 1,056 empty bands, 150 eV screening cutoff): 36 s on 16 vCPUs (AMD EPYC).", "Our DFT code, DD-RSH-CAM single point (24 atoms, 3×3×3 k-mesh): 43 s on 16 vCPUs (AMD EPYC).", "Our DFT code, DD-RSH-CAM's screened stand-in single point with band energies (24 atoms, 3×3×3 k-mesh, bands at 4 k-points): 90 s on 16 vCPUs (AMD EPYC).", "Our DFT code, r²SCAN single point (24 atoms, 4×4×4 k-mesh): 18 s on 4 vCPUs (AMD EPYC).", "Our DFT code, HSE06 single point with band energies (24 atoms, 3×3×3 k-mesh, bands at 4 k-points): 93 s on 16 vCPUs (AMD EPYC).", "Our DFT code, r²SCAN single point with band energies (24 atoms, 96 k-points, bands at 4 k-points): 23 s on 4 vCPUs (AMD EPYC).", "Our DFT code, r²SCAN DFPT Γ-point phonons, permittivity and Born charges with their ground state (24 atoms, 4×4×4 k-mesh, further k-points of its own for the field's response): 48 s on 16 vCPUs (AMD EPYC).", "pydefect, finite-size charge corrections, 92 runs: 2 to 6 s each on 4 vCPUs, summing to 3.6 min.", "Its runs, timed or not, include those on the perfect crystal, and the semilocal search for the defect's structures."]}}